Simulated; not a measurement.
{"formula": "KAs", "space_group": "P2_12_12_1", "property": "electronic permittivity and Born charges", "method": {"name": "HSE06 perturbation theory, with the ions held, on the structure from r²SCAN+rVV10", "program": "dft", "known_error": "In our tests of HSE06 on 19 crystals without moments, the electronic permittivity was typically 2% from the measured one, and at worst 35% too low."}, "notes": ["The indices and the reflectance, at normal incidence, hold well below the gap and above the vibrations, and the polarisability is by Clausius and Mossotti's relation. A single permittivity is a mean over directions, and the single index and the reflectance follow from the mean electronic permittivity. The principal indices are listed lowest first, and the birefringence is their spread.", "Tensors have x along a and y in the plane of a and b, and a Born tensor is that of the atom at its site's listed position, with a row for each direction of the field. An element's sites are numbered in the structure's order.", "The structure's stability wasn't tested in HSE06."], "caution": "Some of these results are doubtful; see the notes after them.", "values": {"electronic_permittivity": 6.23, "refractive_index": 2.5, "principal_refractive_indices": [2.25, 2.257, 2.923], "birefringence": 0.673, "reflectance_below_the_gap": 0.183, "electronic_polarisability_Å3_per_formula_unit": 9.25, "electronic_permittivity_tensor": [[8.54, 0, 0], [0, 5.09, 0], [0, 0, 5.06]], "born_charges_e": [{"site": "K1", "mean": 1.1, "tensor": [[1.08, 0, 0.07], [-0.06, 1.29, -0.15], [-0.1, -0.13, 0.94]]}, {"site": "K2", "mean": 1.15, "tensor": [[1.19, 0.06, 0.06], [-0.06, 0.94, -0.2], [-0.11, -0.14, 1.31]]}, {"site": "As1", "mean": -1.1, "tensor": [[-1.06, 0.08, 0.15], [0.25, -1.43, 0.18], [0.64, 0.23, -0.82]]}, {"site": "As2", "mean": -1.15, "tensor": [[-1.21, 0.15, 0.06], [0.5, -0.8, 0.1], [0.22, 0.13, -1.43]]}]}, "structure": {"cell": {"a": 6.398, "b": 6.62, "c": 11.515}, "sites": [["K", "4a", 0.0962, 0.1072, 0.4172], ["K", "4a", 0.1714, 0.343, 0.7838], ["As", "4a", 0.0914, 0.5633, 0.5315], ["As", "4a", 0.1726, 0.1777, 0.1142]], "relaxed_in": "r²SCAN+rVV10", "starting_structure": "a measured one from the Crystallography Open Database"}, "ground_state": {"method": "r²SCAN+rVV10", "program": "dft", "energy_above_hull_meV_per_atom": 0, "magnetic_order": "none"}, "notes_on_the_results": {"notes": ["Those differ slightly, which adds to the error of any difference between the runs, and can by itself fail a check.", "The field's k-mesh was a little too coarse. So HSE06's response is corrected by two thirds of the change that r²SCAN shows from that mesh to a converged one, since HSE06's electronic permittivity changed by about that share in our tests. Uncorrected, the mean electronic permittivity is 6.07.", "Where the gap without exact exchange is narrow or closed, as it is here, HSE06's electronic permittivity can be far off.", "The remaining notes are on the crystal's structure and ground state.", "At its size, the gap in r²SCAN+rVV10 is typically 20 to 40% too narrow, by our tests, and can be under half the real one."]}, "run_times": {"this_property": ["HSE06 single point (16 atoms, 18 k-points): 31 s on 16 vCPUs (AMD EPYC).", "HSE06 DFPT permittivity and Born charges with their ground state (16 atoms, 18 k-points): 20 min on 32 vCPUs (AMD EPYC).", "r²SCAN DFPT permittivity and Born charges with their ground state (16 atoms, 18 k-points): 2.5 min on 16 vCPUs (AMD EPYC).", "r²SCAN DFPT permittivity and Born charges with their ground state (16 atoms, 48 k-points, 224-point k-mesh for the density and further k-points of its own for the field's response): 1.9 min on 16 vCPUs (AMD EPYC).", "Together these used 12 vCPU-hours."]}}